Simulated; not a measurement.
{"formula": "BiInTe2", "space_group": "R3m", "property": "relaxed structure and formation energy", "method": {"name": "r²SCAN+rVV10", "program": "dft", "known_error": "On compounds with a large volume per atom in our tests, it missed measured formation enthalpies by 0.06 eV per atom and volumes by 1.7% on average. Its competing phases and elements may have used any of our builds. Put on one zero, their energies agreed within 0.13 meV per atom in nine of ten, but about one magnetic run in fifty ended in another state."}, "notes": ["A learned potential took the relaxation's first steps, and DFT finished it. No distortion of lower symmetry was looked for, except any that an order of spins or orbitals brings, so the crystal may be unstable against one.", "The hull is built from a list of measured and predicted phases of these elements, in the same method. Most of those were relaxed by a learned potential and then loosely by DFT, which in a few left the potential's cell as it was.", "Without spin–orbit coupling, which lowers free atoms of Tl, Pb, Bi and Po, the cohesive energy is too high.", "A label such as Te1 counts that element's sites, in the structure's order.", "The formation energy is relative to rhombohedral Bi, fcc In and trigonal Te."], "caution": "Some of these results are doubtful; see the notes after them.", "structure": {"cell": {"a": 4.412, "c": 24.324}, "sites": [["Bi", "3a", 0, 0, 0], ["In", "3a", 0, 0, 0.1724], ["Te", "3a", 0, 0, 0.4075], ["Te", "3a", 0, 0, 0.5879]], "relaxed_in": "r²SCAN+rVV10", "before_relaxation": {"source": "a calculated one from the Alexandria database", "space_group": "R3m", "cell": {"a": 4.492, "c": 24.452}, "sites": [["Bi", "3a", 0, 0, 0], ["In", "3a", 0, 0, 0.172], ["Te", "3a", 0, 0, 0.4069], ["Te", "3a", 0, 0, 0.5892]]}}, "values": {"formation_energy_eV_per_atom": -0.244, "energy_above_hull_meV_per_atom": 90, "cohesive_energy_eV_per_atom": 2.79, "band_gap_eV": 0.0, "states_at_fermi_level_per_eV_per_atom": 0.009, "unenhanced_sommerfeld_coefficient_mJ_per_K2_per_mol_of_atoms": 0.02, "density_g_per_cm3": 7.03, "volume_Å3_per_atom": 34.18, "magnetic_order": "none", "formation_energy_with_spin_orbit_eV_per_atom": -0.199, "band_gap_with_spin_orbit_eV": 0.0, "states_at_fermi_level_with_spin_orbit_per_eV_per_atom": 0.04, "dimensions_of_bonding": 3, "is_polar": true, "nearest_neighbours_Å": {"Bi–Te": 3.12, "In–Te": 3.24}, "neighbours": {"Bi": "6 Te (3 at 3.12 and 3 at 3.19 Å) [BiTe₆ octahedron]", "In": "6 Te (3 at 3.24 and 3 at 3.49 Å) [InTe₆ trigonal prism]", "Te1": "3 Bi at 3.12 Å and 3 In at 3.49 Å", "Te2": "3 Bi at 3.19 Å and 3 In at 3.24 Å"}, "lowest_mixture_of_other_formulas": [{"formula": "Bi2Te3", "space_group": "R-3m", "share_of_atoms": 0.417, "formation_energy_eV_per_atom": -0.268, "structure_is_from": "the Materials Project"}, {"formula": "InTe", "space_group": "R3m", "share_of_atoms": 0.333, "formation_energy_eV_per_atom": -0.439, "structure_is_by_analogy": true}, {"formula": "BiInTe", "space_group": "Pnma", "share_of_atoms": 0.25, "formation_energy_eV_per_atom": -0.305, "structure_is_from": "OQMD"}], "energy_above_that_mixture_meV_per_atom": 90}, "notes_on_the_results": {"notes": ["The values with spin–orbit coupling rest on a further run, with no atom moved. All the others leave it out. In our tests on four compounds of Pb, formation energies lay 0.12 eV per atom below measured enthalpies on average without the coupling, and 0.03 below with it. The states vary steeply with energy near the Fermi level, so their average can be far from the density at that level itself.", "The states at the Fermi level are averaged over about 0.1 eV. The mesh of k-points doesn't resolve so few, so they and the Sommerfeld coefficient are only rough.", "Through its 6 Te, Bi shares a face with 1 In, edges with 6 Bi and 3 In, and corners with 9 In. Through its 6 Te, In shares a face with 1 Bi, edges with 3 Bi and 6 In, and corners with 9 Bi.", "Another structure of this formula, one built by analogy with a form of TlBiTe₂, in space group R-3m, lies 45 meV per atom below the crystal. That structure has a formation energy of −0.289 eV per atom and 32.9 Å³ per atom, and is listed with 4 atoms in its primitive cell. On its own mesh of k-points, that structure's gap is 0.1 eV in r²SCAN+rVV10 (a full calculation, which looks between those k-points, may find it up to 1 eV narrower, or closed).", "No moments survive from a start with parallel spins.", "It has no gap, as the valence and conduction bands overlap, by at least 0.03 eV.", "With spin–orbit coupling it has no gap, as the valence and conduction bands overlap by at least 0.17 eV. Without it there is none, as they overlap by at least 0.03 eV. The two overlaps come from different k-points, so a change in them needn't all be the coupling's.", "Its bands, in r²SCAN+rVV10, touch or overlap only slightly, and that functional can close a real gap."]}, "run_times": {"relaxation_and_ground_state": ["The learned potential PET-MAD, first guess at the structure, which DFT may not use (4 atoms): 20 s on 4 vCPUs (AMD EPYC).", "r²SCAN+rVV10 single point, 3 runs (4 atoms): from 8 s (256 k-points, light settings) to 9 s (256 k-points, spin-polarised, light settings) on 4 vCPUs (AMD EPYC), summing to 26 s.", "r²SCAN+rVV10 relaxation (4 atoms, 338 k-points, 8 steps): 29 s on 4 vCPUs (AMD EPYC).", "r²SCAN+rVV10 relaxation (4 atoms, 1,728 k-points, 6 steps): 22 s on 16 vCPUs (AMD EPYC).", "r²SCAN+rVV10 single point with band energies, 2 runs (4 atoms, 392 k-points): 11 s (bands at 11 k-points) and 24 s (bands at 180 k-points) on 4 vCPUs (AMD EPYC).", "r²SCAN+rVV10 single point with band energies (4 atoms, 392 k-points, bands at 611 k-points): 16 s on 16 vCPUs (AMD EPYC).", "r²SCAN+rVV10 single point with density of states (4 atoms, 1,323 k-points): 14 s on 16 vCPUs (AMD EPYC).", "r²SCAN+rVV10+SOC single point with density of states (4 atoms, 1,323 k-points): 22 s on 16 vCPUs (AMD EPYC).", "r²SCAN+rVV10+SOC single point with band energies (4 atoms, 1,323 k-points, bands at 10 k-points): 25 s on 16 vCPUs (AMD EPYC).", "Together these used 34 vCPU-minutes."]}}